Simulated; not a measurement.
{"formula": "InGa3P4", "space_group": "P-43m", "property": "self-trapping of a carrier as a small polaron", "of": {"carrier": "hole"}, "method": {"name": "r²SCAN supercell at one k-point, searched from several distortions in PBEsol, with the carrier's self-interaction avoided by taking its energy from an orbital of the distorted, neutral cell and its forces from a run with a twentieth of it", "program": "VASP 6.6.1, with our DFT code for the permittivities", "known_error": "In 34 cases in oxides and halides, of which only three were free holes, it agreed with measurement on whether a carrier traps itself."}, "notes": ["A starting distortion around a single atom was calculated for P and Ga, and for no other element.", "The remaining notes are on the crystal's structure and ground state.", "The gap in r²SCAN is typically 20 to 30% too narrow, by our tests."], "values": {"trapping_energy_eV": 0.0}, "structure": {"cell": {"a": 5.566}, "sites": [["In", "1a", 0, 0, 0], ["Ga", "3c", 0, 0.5, 0.5], ["P", "4e", 0.2602, 0.2602, 0.2602]], "relaxed_in": "r²SCAN", "starting_structure": "an ordered model of a disordered alloy, made by putting other elements into a structure from the Materials Project or the Crystallography Open Database and relaxing it with the learned potential PET-OMat"}, "ground_state": {"method": "r²SCAN", "program": "our DFT code", "energy_above_hull_meV_per_atom": 25, "magnetic_order": "none"}, "repeats": [{"of": "the study of self-trapping", "report": ["Self-trapping wasn't repeated, since no localised state was found."]}], "notes_on_the_results": {"notes": ["The supercell has 48 atoms, and its images lie 9.6 Å apart. In that cell, at one mean-value k-point, away from Γ, VASP relaxed two starting distortions with PBEsol, in which none bound the hole, and then the likeliest of them with r²SCAN. In r²SCAN, at that k-point, the undistorted cell's highest filled orbital is 67% on P, 21% on Ga and 12% on In, counting only what lies within spheres about the atoms.", "No self-trapped hole was found. From the likeliest starting structure it spread too far to count as localised in both functionals, even when the forces that it exerts on the atoms were artificially increased. So the trapping energy is given as 0. A large polaron, wider than the cell, isn't ruled out."]}, "run_times": {"this_property": ["Our DFT code, r²SCAN single point (8 atoms, 54 k-points): 6 s on 4 vCPUs (AMD EPYC).", "Our DFT code, r²SCAN DFPT Γ-point phonons, permittivity and Born charges with their ground state (8 atoms, 5×5×5 k-mesh, 7×7×7 k-mesh for the density and further k-points of its own for the field's response): 20 s on 16 vCPUs (AMD EPYC)."]}}